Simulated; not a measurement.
{"formula": "C16H11Cl3O5", "space_group": "P-1", "property": "Bader charges", "method": {"name": "r²SCAN+rVV10, with Bader's analysis of the density", "program": "our DFT code", "known_error": "In our tests on over 100 crystals, our DFT code's and VASP's mean charges of an element differed by 0.01 e in the median, and by about 0.3 e at most, in perchlorates, where our DFT code's match a calculation with all the electrons."}, "notes": ["Sites are numbered by element in the order of the structure's list, and are given only where an element's atoms differ by 0.05 e or more.", "A Bader charge is not an oxidation state: in a salt it's usually smaller, and in an alloy it also counts how the atoms share the space.", "Our own script averages the atoms' charges, and gives any maximum of the density on a bond between two like atoms of a non-metal or metalloid to those atoms."], "caution": "The crystal's structure or ground state is in some doubt; see the notes after the results.", "values": {"mean_charges_e": {"C": 0.25, "H": 0.24, "O": -1.21, "Cl": -0.19}, "charges_of_unlike_sites_e": {"C1": -0.02, "C2": -0.01, "C3": 0.62, "C4": -0.01, "C5": -0.02, "C6": 0.02, "C7": 0.02, "C8": -0.01, "C9": -0.02, "C10": 0.85, "C11": 0.99, "C12": -0.01, "C13": 0.6, "C14": 0.6, "C15": 0.01, "C16": 0.37, "H1": 0.03, "H2": 0.1, "H3": 0.08, "H4": 0.06, "H5": 0.04, "H6": 0.65, "H7": 0.08, "H8": 0.1, "H9": 0.21, "H10": 0.65, "H11": 0.65}, "mean_basin_volumes_Å3": {"C": 8.9, "H": 5.0, "O": 15.4, "Cl": 30.5}}, "structure": {"cell": {"a": 6.922, "b": 7.966, "c": 14.288, "alpha": 74.59, "beta": 80.69, "gamma": 88.94}, "sites": [["C", "2i", 0.0145, 0.1977, 0.3503], ["C", "2i", 0.0104, 0.7256, 0.4617], ["C", "2i", 0.0222, 0.6898, 0.369], ["C", "2i", 0.0253, 0.1578, 0.261], ["C", "2i", 0.1222, 0.849, 0.889], ["C", "2i", 0.1279, 0.8021, 0.7939], ["C", "2i", 0.1283, 0.2643, 0.6862], ["C", "2i", 0.15, 0.7173, 0.613], ["C", "2i", 0.1577, 0.1917, 0.5033], ["C", "2i", 0.166, 0.6787, 0.5186], ["C", "2i", 0.1742, 0.1467, 0.4082], ["C", "2i", 0.2894, 0.7181, 0.7584], ["C", "2i", 0.2926, 0.184, 0.6497], ["C", "2i", 0.301, 0.6721, 0.67], ["C", "2i", 0.3076, 0.1487, 0.5577], ["C", "2i", 0.4536, 0.6858, 0.138], ["H", "2i", -0.005, 0.062, 0.0994], ["H", "2i", 0.1162, 0.2917, 0.7572], ["H", "2i", 0.1529, 0.0919, 0.235], ["H", "2i", 0.261, 0.9102, 0.8908], ["H", "2i", 0.1013, 0.732, 0.9509], ["H", "2i", 0.2663, 0.5875, 0.3816], ["H", "2i", 0.4111, 0.6876, 0.7987], ["H", "2i", 0.4369, 0.0877, 0.53], ["H", "2i", 0.4597, 0.6485, 0.2161], ["H", "2i", 0.4428, 0.5692, 0.5771], ["H", "2i", 0.4666, 0.927, 0.324], ["O", "2i", 0.1757, 0.6099, 0.3325], ["O", "2i", 0.3157, 0.0656, 0.3806], ["O", "2i", 0.3163, 0.6038, 0.4868], ["O", "2i", 0.4341, 0.142, 0.705], ["O", "2i", 0.4574, 0.5851, 0.6424], ["Cl", "2i", 0.3198, 0.5232, 0.1103], ["Cl", "2i", 0.3016, 0.2939, 0.9264], ["Cl", "2i", 0.3359, 0.8874, 0.1097]], "relaxed_in": "r²SCAN+rVV10", "starting_structure": "a measured one from the Crystallography Open Database"}, "ground_state": {"method": "r²SCAN+rVV10", "program": "our DFT code", "energy_above_hull_meV_per_atom": 233, "magnetic_order": "none"}, "notes_on_the_results": {"notes": ["The basins leave out 2% of the cell, where the density is under 0.001 electrons per bohr³.", "The remaining notes are on the crystal's structure and ground state.", "In our tests on crystals of molecules, so narrow a gap in r²SCAN+rVV10 was typically 25 to 40% narrower than HSE06's, which may itself be too narrow."]}, "run_times": {"this_property": ["Our DFT code, r²SCAN+rVV10 single point with Bader charges (70 atoms, 60 k-points): 77 s on 16 vCPUs (Intel Xeon)."]}}